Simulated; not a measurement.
{"material": "amorphous Hf₆₇Si₂₆Zr₇ oxide", "nominal_atomic_percent": {"Hf": 22.33, "O": 66.67, "Si": 8.67, "Zr": 2.33}, "how_its_cells_were_made": "The learned potential PET-MAD-S 1.6 cooled 6 melts of about 100 atoms (starting temperature 4200 to 4400 K) at 92 to 98 K/ps, with its pressure corrected to DFT's, to 45% of their starting temperature, and then to 300 K in a few ps. VASP, in r²SCAN+rVV10 without spin, then relaxed each glass's atoms and volume at 0 K. Springs kept the hot anions from pairing. So fast a quench leaves more disorder than a real glass has, and the composition may really crystallise or unmix.", "cells": 6, "density": {"method": "The volume that VASP's r²SCAN+rVV10 gave after the learned potential's quench.", "known_error": "It was 4% from the measured density (root mean square) in 45 oxide glasses and dense films.", "g_per_cm3": 7.2}, "thermal_conductivity": {"method": "Calculated by the harmonic theory of Allen and Feldman, in r²SCAN+rVV10 without spin, by our plane-wave PAW DFT code. That relaxed each cell's atoms again at its volume, to 0.003 eV/Å, and found its force constants by perturbation theory, at 500 eV and Γ. They were interpolated to 4×4×4 wavevectors, with the long-ranged forces of the Born charges. A mode's diffusivity sums its couplings to the others by the heat flux, and we gave that sum's delta function a Gaussian's standard deviation of 1.2 meV, which is four spacings of the lower half of the modes. The modes have Bose–Einstein statistics, and the structure is frozen at every temperature. Anharmonicity, the long free paths of sound waves, any electrons' heat and a film's interfaces are left out.", "known_error": "It usually reads low, and it failed its check on films. For about 55 bulk oxide glasses at room temperature, it gave a median 0.8 of the measured value, and 0.65 to 1.1 for eight in ten. About a quarter of those were measured as diffusivities, which we multiplied by our own heat capacities. For 19 oxide and nitride films the median was 0.8 too, but that range was 0.5 to 1.6, and it predicted the changes between one laboratory's films no better than assuming none. In–Zn and In–Ga–Zn oxides read 0.45 to 0.75, and no oxide of Hf or Zr could be checked. Other temperatures are nearly unchecked, and the cold values can be much lower still, as Si₃N₄'s was at 100 K.", "numerical_tests": "In tests on three to fourteen oxide cells each, other k-points, a higher cutoff or HSE06 moved the value at 300 K by under 2%. Twice the atoms moved Al₂O₃'s by 2%, and SiO₂'s by −1 ± 8%. VASP's force constants, with our own sum, agreed within 3% in two cells.", "cautions": ["Some of these results are doubtful; see the notes after them."], "at_300_k_w_per_m_k": 0.696, "its_standard_error_over_the_cells": 0.01, "by_cell_at_300_k_w_per_m_k": {"1": 0.672, "2": 0.717, "3": 0.715, "4": 0.657, "5": 0.719, "6": 0.696}, "thermal_diffusivity_at_300_k_mm2_per_s": 0.3, "by_temperature_w_per_m_k": {"100 K": 0.344, "150 K": 0.471, "200 K": 0.569, "250 K": 0.642, "300 K": 0.696, "400 K": 0.766, "500 K": 0.807, "600 K": 0.832}, "notes_on_the_results": {"cautions": ["In cell 3, some interpolated modes away from Γ are imaginary, and are left out."]}}, "minimum_thermal_conductivity": {"method": "Cahill and Pohl's formula, for comparison, with the speeds of sound from Voigt's averages of VASP's r²SCAN+rVV10 elastic constants. For those a learned potential proposed how the ions follow a strain.", "known_error": "For about 75 oxides and nitrides, the value at 300 K was a median 1.0 times the measured one, and 0.7 to 1.6 for eight in ten. Such cells' Young's moduli average about a fifth under the measured ones, so the speeds are probably a tenth low.", "longitudinal_and_transverse_speeds_km_per_s": [4.64, 2.49], "at_300_k_w_per_m_k": 0.89, "at_high_temperature_w_per_m_k": 0.98}, "thermodynamics": {"method": "Our harmonic sums over the same r²SCAN+rVV10 modes of our DFT code, at constant volume.", "known_error": "They weren't checked against measurements. They leave out anharmonicity, expansion, the glass transition and the configurational entropy.", "heat_capacity_j_per_g_k": {"100 K": 0.132, "150 K": 0.197, "200 K": 0.25, "250 K": 0.291, "300 K": 0.323, "400 K": 0.365, "500 K": 0.391, "600 K": 0.407}, "vibrational_entropy_at_300_k_j_per_k_and_mole_of_atoms": 18.7, "zero_point_energy_mev_per_atom": 77.1}, "vibrations": {"method": "Our sums over the same harmonic r²SCAN+rVV10 modes and Allen–Feldman diffusivities of our DFT code, with the cells pooled. A participation ratio is 1 where all atoms share a mode's energy equally.", "known_error": "They weren't checked against measurements. In four cells of various glasses, VASP's wavenumbers agreed within about 5 cm⁻¹ (root mean square). So small a cell describes the lowest band poorly, and overstates a localised mode's participation ratio.", "columns": ["per cent of the modes", "their mean diffusivity in mm²/s", "per cent of the conductivity at 300 K", "their mean participation ratio at Γ", "per cent of the infrared intensity at Γ, by the Born charges of every cell"], "by_wavenumber_per_cm": {"0 to 100": [9.2, 0.512, 22.0, 0.2, 0.8], "100 to 200": [17.0, 0.332, 25.3, 0.29, 4.0], "200 to 300": [14.3, 0.247, 14.7, 0.35, 9.9], "300 to 400": [12.7, 0.252, 11.9, 0.34, 16.2], "400 to 500": [13.1, 0.257, 10.9, 0.31, 19.1], "500 to 600": [11.1, 0.251, 7.6, 0.29, 14.3], "600 to 700": [6.7, 0.308, 4.6, 0.25, 7.2], "700 to 800": [5.0, 0.188, 1.7, 0.16, 6.1], "800 to 900": [3.7, 0.123, 0.6, 0.09, 6.0], "900 to 1000": [4.1, 0.116, 0.5, 0.09, 7.5], "1000 to 1100": [2.6, 0.148, 0.3, 0.06, 7.3], "1100 to 1200": [0.4, 0.086, 0.0, 0.03, 1.2], "1200 to 1300": [0.1, 0.03, 0.0, 0.02, 0.4]}}, "dielectric_response": {"method": "Perturbation theory in r²SCAN+rVV10 by our DFT code, on a shifted 2×2×2 mesh, with the ions' part from the harmonic modes at Γ. One soft mode can dominate that part in a cell, so these are medians over every cell.", "known_error": "These weren't themselves checked against measurements. In 356 oxide cells both constants were a median 2% above those of a method in VASP, whose static constant erred by about 25% against measured oxides. That one was 1.6 to 1.8 times too high for five of nine films with much La or Zr, and only 0.4 to 0.6 of the four highest measured constants, those of Nb₂O₅, SrTa₂O₆, LaLuO₃ and a bismuth borate.", "electronic_dielectric_constant": 3.74, "static_dielectric_constant": 14.9, "mean_born_charges_e": {"Hf": 4.82, "O": -2.24, "Si": 3.51, "Zr": 4.87}}, "run_times": ["r²SCAN+rVV10 relaxation, perturbation theory with a field and Allen–Feldman sums in our DFT code, 6 runs (99 to 102 atoms): 662 to 796 s each on 16 vCPUs (AMD EPYC)."]}